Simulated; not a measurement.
{"film": "amorphous In–Zn oxide (In:Zn = 1:2)", "defect": "one added H", "method": "Plane-wave PAW DFT in VASP 6.6.1, with the potentials In_d, Ga_d_GW, Zn, O and H, at 450 eV, in a periodic amorphous cell of about 72 metal atoms, made self-consistent at the one k-point (¼, ¼, ¼). Each run begins with a rough one in PBEsol, which in a charged cell gives a BRMIX warning, as it starts from neutral atoms. Every run is a single point at a structure that r²SCAN relaxed in our DFT code, in a cell that a learned potential had quenched. A defect's structure is a minimum from a search about one site. It needn't be the lowest there, nor its charge the stable one. The cell has one defect for about 100 O, and a uniform background cancels any charge. Its O are matched to the perfect film's by the least movement, which also names any vacant site, and a distance from the defect is from the nearest of that site and its H. r²SCAN and LAK are meta-GGAs, and HSE06 is a screened hybrid. A quadrupole coupling, as NMR sees it, is C_Q = eQV_zz/h, where V_zz is the largest principal value in size of the electric field gradient at the nucleus, with the atoms at rest and no spin. η is that tensor's asymmetry, from 0 to 1, and near 1 the sign of C_Q means little. Q is 2.85783 for ²H, −25.58 for ¹⁷O, 772 for ¹¹⁵In, 107 for ⁷¹Ga and 122 for ⁶⁷Zn, in mb (Pyykkö, Mol. Phys. 116, 1328, 2018), the last good to 8%. The cores are frozen, so their polarisation is left out. The atoms described are any H, any hydroxyl's O, the nearest metal to any H on metal and, where electrons are trapped, the nearby metal or pair of metals whose spheres gain most s electrons in r²SCAN. Beside an H, those must also match the metals that hold the electrons in our DFT code. If that leaves no O or no metal, the most changed one is added, which is that within 4 Å whose 1s level the defect moves most, up or down. In, Ga and Zn count as bonded to O within 2.65, 2.35 and 2.5 Å, and to H within 2.45, 2.2 and 2.25, and H to O within 1.3.", "film's_making": "The film is modelled by 7 cubic, periodic and stoichiometric cells of 156 atoms, with no surface and no hydrogen of their own. A learned potential cooled each from a melt, at 10 K/ps from 1,900 to 700 K, at no pressure. 1 more of this film's cells was dropped for beginning to crystallise. r²SCAN relaxed the cells to zero pressure, though a cube keeps a shear stress of about 1 GPa, and aged them: it put a vacancy (neutral, and +2) or a proton at each O, or a hydride beside each metal atom, relaxed, undid that and relaxed again, and kept any form that was over 0.04 eV lower with no O–O or metal–metal bond. A wider search can still find lower ones. A sputtered or ALD film isn't made so, and its structure may differ.", "known_errors": "Against PySCF's r²SCAN with all electrons in 11 small molecules, the gradients at In, Ga and Zn were on average 10 to 12% too small with the usual potentials, and 2 to 4% with semicore ones, which free the next s and p shells. With either they were about 4% too small at O, and 3% too large at H. In four cells of amorphous InGaZnO₄, semicore potentials raised In's by 10%, Ga's by 9% and Zn's by 4%. No value here is corrected for that. In five defects' cells with the usual potentials, a cutoff of 600 eV or four k-points moved an element's in r²SCAN by under 1% on average. No larger cell was tried, and no second code has repeated a film.", "lab_check": "Against seven measured couplings of Zn, Ga and O in crystalline oxides and hydroxides, r²SCAN's median miss was 20%, which misses our bar of 15%, LAK's 20% and HSE06's 18%. r²SCAN's were 20 to 26% too small at three Ga, 43% at the one Zn, and up to 17% too large at three O. With semicore potentials, which we tried afterwards, its median miss was 18%. We found none at In or H, or in a film.", "series": "Quadrupole couplings: added H atoms in amorphous In–Zn oxide (In:Zn = 1:2)", "cell": {"name": "cell 1, site 143", "atoms_with_no_defect": "In24 Zn48 O84", "side_Å": 12.46, "film's_density_g/cm³": 6.17}, "charge": "+1", "hydrogen_is": "a hydroxyl", "atoms_within_4_Å_of_the_defect_or_described_below,_by_their_numbers_in_this_cell,_xyz_in_Å": "H 156: 0.00 0.00 0.00; O 141: 0.66 -0.62 0.39; O 132: -1.47 1.03 -0.02; Zn 25: -2.05 -0.63 0.83; In 0: 2.26 0.50 1.16; O 143: -1.67 -2.22 -0.18; In 21: 0.39 -2.77 0.36; In 16: -1.71 1.13 -2.09; O 87: 0.99 1.92 2.28; Zn 46: 0.10 0.30 3.15; O 126: 0.15 2.10 -2.49; O 151: 2.48 2.12 -0.14; Zn 28: -1.62 2.77 0.67; O 144: -1.62 -0.47 2.83; O 155: -1.61 -0.85 -2.88; O 118: 1.94 -0.63 2.98; Zn 52: 1.29 3.32 0.85; O 121: 0.96 -3.01 -1.88; O 149: 2.70 -0.53 -2.49; In 15: 2.27 1.94 -2.21; O 108: 2.38 -2.91 1.11; Zn 29: -2.47 -2.35 -2.05; Zn 70: 0.00 -2.13 -3.36", "nuclei": [{"nucleus": "²H of atom 156", "is": "a hydroxyl's H", "neighbours_(and_how_many_O_each_metal_has)": "nearest O at 0.980 and 1.80 Å; its O has In at 2.09 Å (5 O), In at 2.17 Å (6 O)", "C_Q_MHz": {"r²SCAN": 0.243, "LAK": 0.242, "HSE06": 0.244}, "η": {"r²SCAN": 0.1, "LAK": 0.11, "HSE06": 0.1}}, {"nucleus": "¹⁷O of atom 141", "is": "a hydroxyl's O", "neighbours_(and_how_many_O_each_metal_has)": "In at 2.09 Å (5 O), In at 2.17 Å (6 O); H at 0.980 Å", "from_the_defect_Å": 0.98, "in_the_perfect_film": "In at 2.04 Å (5 O), Zn at 2.07 Å (5 O), In at 2.09 Å (6 O)", "moved_from_there_Å": 0.44, "in_the_perfect_film_in_r²SCAN": {"C_Q_MHz": 4.59, "η": 0.76}, "C_Q_MHz": {"r²SCAN": 6.27, "LAK": 6.05, "HSE06": 6.5}, "η": {"r²SCAN": 0.79, "LAK": 0.92, "HSE06": 0.73}}, {"nucleus": "⁶⁷Zn of atom 25", "is": "the most changed metal within 4 Å", "neighbours": "O at 1.93, 1.95, 1.96 and 2.05 Å; nearest metal Zn at 3.02 Å", "from_the_defect_Å": 2.3, "in_the_perfect_film": "O at 1.94, 1.99, 2.07, 2.10 and 2.11 Å; nearest metal Zn at 3.05 Å", "moved_from_there_Å": 0.32, "in_the_perfect_film_in_r²SCAN": {"C_Q_MHz": 10.8, "η": 0.48}, "C_Q_MHz": {"r²SCAN": 16.4, "LAK": 16.8, "HSE06": 16.7}, "η": {"r²SCAN": 0.48, "LAK": 0.48, "HSE06": 0.5}}], "other_atoms_within_4_Å": {"columns": "the atom (and its neighbours), its distance from the defect in Å, C_Q in MHz in the perfect film in r²SCAN, the same here in r²SCAN, LAK and HSE06, and η here in r²SCAN", "rows": ["O 132 (InZn2) 1.80 4.78 4.11 3.83 4.27 0.43", "In 0 (5 O) 2.58 -237 200 200 214 0.60", "O 143 (In2Zn2) 2.79 2.58 2.55 2.45 2.64 0.48", "In 21 (6 O) 2.82 268 197 195 206 0.31", "In 16 (5 O) 2.93 116 -82 -81 -88 0.86", "O 87 (InZn3) 3.14 3.08 2.55 2.32 2.69 0.71", "Zn 46 (4 O) 3.16 20.0 20.7 21.1 21.2 0.82", "O 126 (In2Zn2) 3.26 -1.82 -1.75 1.62 -1.97 0.94", "O 151 (In2Zn2) 3.27 1.26 -1.31 -1.14 -1.50 0.61", "Zn 28 (3 O) 3.28 58.0 54.4 55.4 55.1 0.24", "O 144 (InZn3) 3.30 2.83 2.10 2.03 2.16 0.37", "O 155 (InZn3) 3.41 -4.28 -4.35 -4.13 -4.61 0.63", "O 118 (In3Zn) 3.61 2.49 2.41 2.27 2.57 0.27", "Zn 52 (4 O) 3.66 13.1 15.2 15.5 15.6 0.66", "O 121 (In2Zn2) 3.67 1.28 -1.41 -1.26 -1.52 0.88", "O 149 (In2Zn2) 3.71 2.93 3.08 2.84 3.25 0.23", "In 15 (6 O) 3.72 313 319 316 335 0.44", "O 108 (In3Zn) 3.92 -2.61 -2.86 -2.66 -3.04 0.34", "Zn 29 (4 O) 3.98 32.0 31.9 32.5 32.3 0.68", "Zn 70 (4 O) 3.98 -20.7 21.8 22.1 22.0 0.93"]}, "run_times": ["r²SCAN ground state, with core levels and field gradients, in VASP, 2 runs (156 to 157 atoms): 484 to 585 s each on 16 vCPUs (AMD EPYC, Intel Xeon).", "LAK ground state, with core levels and field gradients, in VASP (157 atoms): 774 s on 16 vCPUs (AMD EPYC).", "HSE06 ground state, with core levels and field gradients, in VASP (157 atoms): 2,226 s on 16 vCPUs (Intel Xeon)."]}